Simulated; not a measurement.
{"material": "amorphous Si₈₃Zn₁₇ oxide", "family": "silicate glasses and oxynitrides", "design": {"base": "Si", "second": "Zn", "second_percent": 17, "third": null, "third_percent": 0, "fourth": null, "fourth_percent": 0, "nitrogen": 0}, "nominal_atomic_percent": {"O": 64.66, "Si": 29.33, "Zn": 6.01}, "method": "One cell of this glass, which learned potentials quenched from the melt and DFT then relaxed. One cell's values scatter about the glass's. Springs kept the hot anions from pairing. So fast a quench leaves more disorder than a real glass has, and the composition may really crystallise or unmix. VASP then calculated the cells in r²SCAN+rVV10 at one k-point, without spin. A learned potential proposes how the ions follow a strain or a field, and directions in which it slides are pinned. That can leave one cell's modulus a fifth too high. The moduli are Voigt's averages, an upper bound. Neighbours are counted within 1.32 times the cation's usual distance to its three nearest anions, and their means are over the cations. The mean bond length averages each kind of bond's median. The formation energy is from the elements' crystals and molecules, with no correction. The electrons' responses are plain r²SCAN's. The spectrum is of independent electrons on a finer mesh, with the empty bands raised by HSE06's shift. Tauc's line is fitted where α is 30,000 to 200,000 per cm, and no gap is given where it ends well below the cells' lowest transitions. The index is at 633 nm, from ε∞ in a finite field, with that spectrum's dispersion.", "check_against_measurements": {"summary": "Against measurements on dense films and bulk glasses of oxides and oxynitrides, this method's mean error, and its root-mean-square error in a change, were: density 1% low and 5% (45 cases); Young's modulus 18% low and 21% (29 cases); index 1% high and 3% (34 cases); dielectric constant κ 3% low and 37% (76 cases); Tauc gap 13% low and 23% (31 cases, and 1 with no value). Over amorphous materials of all sorts, they were 1% high and 2% for 50 bond lengths, and 1% high and 13% for 53 coordination numbers. No formation energy or thermal conductivity was compared.", "properties": {"density": {"bar": "met", "least_change_taken_as_resolved": "12%"}, "Young's modulus": {"bar": "missed, with an error in a change of 21% (23% among films), against a bar of 11% and 64% for predicting no change", "least_change_taken_as_resolved": "26%"}, "refractive index": {"bar": "missed, with an error in a change of 4.1% among films, against a bar of 3.5% and 19% for predicting no change", "least_change_taken_as_resolved": "7%"}, "dielectric constant κ": {"bar": "missed, with an error in a change of 37% (45% among films), against a bar of 15% and 90% for predicting no change", "least_change_taken_as_resolved": "57%"}, "Tauc gap": {"bar": "missed, with an error in a change of 23%, against a bar of 9% and 39% for predicting no change", "least_change_taken_as_resolved": "26%"}, "mean bond length": {"bar": "missed, with an error in a change of 2.7% among films, against a bar of 2% and 22% for predicting no change", "least_change_taken_as_resolved": "4%"}, "mean coordination number": {"bar": "missed, with an error in a change of 13% (15% among films), against a bar of 10% and 69% for predicting no change", "least_change_taken_as_resolved": "17%"}}}, "atoms_in_the_cell": {"O": 64, "Si": 29, "Zn": 6}, "density_g_per_cm3": 2.431, "youngs_modulus_gpa": 46.587, "mean_coordination": 3.971, "mean_bond_length_angstrom": 1.677, "formation_energy_ev_per_atom": -2.768, "static_dielectric_constant": 4.753, "refractive_index": 1.484, "tauc_gap_ev": 5.226, "bulk_modulus_gpa": 29.001, "shear_modulus_gpa": 18.903, "electronic_dielectric_constant": 2.175, "hse06_gap_between_levels_at_gamma_ev": 5.187, "failures": [], "structure_from_the_learned_potential": {"cubic_cell_side_angstrom": 11.547, "positions_angstrom": {"O": [[3.919, 6.175, 7.977], [1.313, 10.323, 9.334], [7.918, 8.707, 5.883], [10.772, 3.267, 10.022], [10.143, 9.351, 7.768], [9.344, 1.977, 5.051], [0.622, 10.276, 6.043], [6.577, 0.766, 9.406], [8.105, 2.989, 9.538], [6.191, 5.402, 7.352], [4.116, 4.318, 10.302], [2.963, 1.578, 6.122], [6.161, 7.693, 4.067], [3.728, 7.006, 3.084], [8.663, 7.817, 3.499], [11.42, 4.946, 0.568], [1.862, 5.05, 9.078], [8.066, 5.794, 1.929], [7.256, 3.318, 2.186], [9.811, 7.471, 9.559], [4.518, 6.178, 5.36], [1.861, 2.931, 10.777], [5.192, 7.622, 10.589], [9.941, 2.525, 7.576], [9.302, 0.975, 9.776], [1.57, 0.359, 4.369], [7.975, 9.334, 9.323], [3.391, 1.997, 3.495], [3.79, 9.763, 10.255], [11.032, 2.395, 3.068], [5.284, 1.788, 7.391], [10.365, 7.092, 1.753], [1.323, 6.857, 1.875], [3.307, 8.191, 0.804], [0.404, 0.576, 10.976], [10.584, 11.473, 4.045], [8.827, 1.257, 2.52], [4.114, 3.919, 6.472], [0.648, 9.408, 3.614], [8.069, 8.246, 0.873], [7.771, 1.165, 7.046], [2.246, 1.262, 1.214], [7.832, 6.131, 5.414], [7.512, 1.52, 0.234], [6.055, 10.741, 7.308], [7.298, 6.577, 9.719], [5.944, 4.914, 0.553], [8.827, 5.575, 7.907], [4.156, 3.091, 1.176], [7.901, 3.699, 6.316], [2.667, 7.38, 9.921], [11.453, 5.034, 3.216], [1.763, 3.59, 2.245], [3.367, 5.563, 0.895], [9.478, 3.196, 0.777], [1.457, 7.294, 7.532], [5.711, 5.259, 3.13], [9.288, 5.249, 10.636], [10.372, 9.97, 10.339], [0.957, 9.659, 0.279], [1.295, 3.07, 4.725], [3.405, 11.102, 7.968], [2.957, 0.624, 10.332], [3.01, 2.736, 8.468]], "Si": [[6.385, 0.65, 7.766], [3.728, 8.259, 10.78], [8.821, 6.202, 9.427], [1.812, 1.339, 11.198], [2.286, 1.771, 4.663], [8.281, 2.317, 1.425], [5.06, 6.552, 3.884], [9.942, 1.362, 3.694], [2.66, 3.765, 9.646], [6.782, 4.846, 1.976], [4.672, 5.397, 6.725], [2.953, 6.899, 1.685], [10.256, 4.167, 11.289], [4.409, 4.465, 0.374], [2.354, 6.54, 8.579], [8.712, 7.311, 1.959], [2.926, 2.479, 2.018], [8.724, 2.322, 6.488], [0.305, 10.493, 10.653], [0.413, 10.71, 4.467], [11.498, 5.941, 1.849], [2.894, 10.821, 9.444], [7.772, 1.481, 10.184], [7.75, 5.236, 6.742], [9.585, 9.073, 9.233], [7.664, 7.657, 4.768], [0.561, 3.554, 3.34], [9.654, 2.466, 9.163], [3.885, 2.466, 7.15]], "Zn": [[7.439, 9.521, 7.434], [0.512, 8.992, 1.872], [0.237, 8.687, 7.289], [5.508, 6.111, 9.407], [7.111, 8.257, 10.803], [2.128, 11.024, 6.742]]}}, "structure_relaxed_by_dft": {"cubic_cell_side_angstrom": 11.507, "positions_angstrom": {"O": [[3.885, 6.157, 7.954], [1.3, 10.272, 9.351], [7.918, 8.705, 5.851], [10.742, 3.232, 9.962], [10.075, 9.411, 7.76], [9.321, 1.954, 4.992], [0.643, 10.254, 6.028], [6.529, 0.753, 9.337], [8.075, 2.968, 9.47], [6.164, 5.341, 7.338], [4.104, 4.321, 10.263], [2.904, 1.557, 6.121], [6.165, 7.699, 4.025], [3.722, 7.0, 3.101], [8.68, 7.785, 3.489], [11.387, 4.917, 0.549], [1.831, 5.045, 9.062], [8.087, 5.772, 1.912], [7.244, 3.301, 2.184], [9.789, 7.468, 9.494], [4.541, 6.172, 5.352], [1.851, 2.94, 10.778], [5.177, 7.58, 10.597], [9.917, 2.472, 7.519], [9.252, 0.94, 9.723], [1.571, 0.342, 4.322], [7.928, 9.331, 9.324], [3.403, 2.019, 3.517], [3.793, 9.74, 10.24], [11.011, 2.345, 3.011], [5.246, 1.777, 7.333], [10.376, 7.106, 1.734], [1.332, 6.803, 1.89], [3.293, 8.195, 0.831], [0.388, 0.586, 10.98], [10.55, 11.395, 4.015], [8.795, 1.211, 2.475], [4.058, 3.909, 6.44], [0.647, 9.328, 3.602], [8.067, 8.232, 0.86], [7.724, 1.147, 6.978], [2.256, 1.263, 1.243], [7.78, 6.122, 5.392], [7.453, 1.516, 0.207], [6.031, 10.671, 7.241], [7.278, 6.574, 9.665], [5.965, 4.901, 0.532], [8.804, 5.553, 7.863], [4.171, 3.093, 1.183], [7.893, 3.679, 6.262], [2.656, 7.358, 9.919], [11.366, 4.997, 3.198], [1.773, 3.6, 2.25], [3.393, 5.568, 0.9], [9.44, 3.17, 0.752], [1.419, 7.315, 7.543], [5.719, 5.259, 3.112], [9.271, 5.232, 10.575], [10.323, 9.942, 10.355], [0.92, 9.628, 0.36], [1.26, 3.05, 4.716], [3.402, 11.05, 7.953], [2.933, 0.632, 10.308], [2.982, 2.727, 8.457]], "Si": [[6.34, 0.628, 7.698], [3.719, 8.241, 10.772], [8.801, 6.193, 9.375], [1.802, 1.345, 11.194], [2.263, 1.759, 4.643], [8.242, 2.288, 1.402], [5.066, 6.548, 3.873], [9.913, 1.319, 3.642], [2.636, 3.765, 9.632], [6.79, 4.832, 1.962], [4.645, 5.376, 6.71], [2.955, 6.892, 1.699], [10.224, 4.135, 11.227], [4.421, 4.463, 0.371], [2.325, 6.537, 8.569], [8.709, 7.294, 1.946], [2.943, 2.486, 2.031], [8.698, 2.29, 6.427], [0.298, 10.458, 10.674], [0.423, 10.641, 4.44], [11.47, 5.9, 1.834], [2.881, 10.783, 9.427], [7.722, 1.463, 10.121], [7.719, 5.206, 6.71], [9.54, 9.078, 9.23], [7.658, 7.647, 4.742], [0.545, 3.527, 3.318], [9.623, 2.427, 9.105], [3.842, 2.457, 7.131]], "Zn": [[7.473, 9.504, 7.42], [0.34, 8.837, 1.879], [0.219, 8.723, 7.285], [5.485, 6.089, 9.383], [7.07, 8.238, 10.774], [2.157, 11.056, 6.678]]}}, "run_times": ["melt and quench on the learned potential PET-MAD-S 1.6, 6 runs (99 atoms): 3,262 to 10,519 s each on 4 vCPUs (AMD EPYC, Intel Xeon).", "r²SCAN+rVV10 relaxation in VASP, 6 runs (99 atoms): 401 to 2,779 s each on 16 vCPUs (AMD EPYC, Intel Xeon).", "r²SCAN response to a field in VASP, 4 runs (99 atoms): 768 to 1,170 s each on 16 vCPUs (Intel Xeon).", "r²SCAN response to a field in VASP (again, by damped steps, as the Born charges had missed their sum rule), 2 runs (99 atoms): 854 to 1,179 s each on 16 vCPUs (AMD EPYC).", "r²SCAN+rVV10 force constants in VASP, 4 runs (99 atoms): 790 to 1,232 s each on 16 vCPUs (AMD EPYC, Intel Xeon).", "r²SCAN+rVV10 elastic constants in VASP, 6 runs (99 atoms): 1,498 to 4,752 s each on 16 vCPUs (AMD EPYC, Intel Xeon).", "HSE06 levels in VASP, 4 runs (99 atoms): 138 to 166 s each on 16 vCPUs (AMD EPYC, Intel Xeon).", "r²SCAN optical spectrum in VASP, 4 runs (99 atoms): 443 to 949 s each on 16 vCPUs (AMD EPYC, Intel Xeon)."]}